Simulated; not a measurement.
{"material": "amorphous Si₃₆As₂₈Se₃₆", "nominal_atomic_percent": {"As": 28.0, "Se": 36.0, "Si": 36.0}, "how_its_cells_were_made": "A learned potential (a NEP) cooled 6 melts of about 100 atoms (starting temperature 1200 K) at 0.7 K/ps, under 0.3 GPa, and another, PET-MAD, annealed them. VASP, in r²SCAN+rVV10 without spin, then relaxed each glass's atoms and volume at 0 K. The melts were cooled under a load, which was chosen to bring six trial glasses near their measured densities. So fast a quench leaves more disorder than a real glass has, and the composition may really crystallise or unmix.", "cell": "Number 4 of 6. One cell's values scatter about the glass's.", "atoms_in_the_cell": {"As": 28, "Se": 36, "Si": 36}, "structure": {"method": "A learned potential's quench, last relaxed in r²SCAN+rVV10 by our DFT code.", "cubic_cell_side_angstrom": 14.089, "positions_angstrom": {"As": [[2.4, 11.4, 2.13], [8.1, 13.47, 3.09], [0.14, 4.52, 9.83], [6.22, 12.04, 9.41], [3.18, 10.21, 9.74], [1.8, 1.79, 12.85], [10.86, 13.18, 11.32], [13.0, 3.9, 4.03], [11.63, 5.78, 4.82], [0.28, 11.72, 11.01], [5.75, 11.31, 7.05], [1.46, 13.19, 0.68], [6.64, 9.19, 7.98], [10.4, 2.32, 9.01], [9.1, 13.27, 6.92], [13.34, 9.99, 0.44], [13.1, 4.54, 6.39], [1.09, 12.17, 4.99], [1.8, 6.05, 8.59], [1.5, 11.89, 7.31], [1.64, 9.43, 0.85], [7.52, 11.1, 3.47], [3.27, 3.45, 11.58], [10.49, 8.26, 2.0], [6.96, 6.5, 1.16], [2.42, 5.94, 4.58], [3.01, 10.09, 12.92], [5.59, 9.73, 10.19]], "Se": [[13.73, 6.76, 1.8], [9.02, 4.73, 12.78], [8.44, 5.49, 6.39], [3.48, 13.65, 11.71], [5.97, 7.72, 4.54], [12.16, 11.0, 7.36], [9.01, 1.04, 0.04], [12.0, 2.63, 12.34], [6.12, 2.87, 0.13], [3.13, 8.55, 6.39], [6.9, 2.4, 7.61], [11.92, 6.81, 13.1], [0.07, 7.7, 8.07], [13.84, 9.1, 4.39], [5.66, 3.7, 4.32], [8.68, 1.88, 10.65], [9.83, 2.68, 5.26], [5.66, 9.29, 0.93], [3.06, 13.75, 8.0], [12.24, 1.08, 2.6], [12.78, 0.59, 6.26], [3.67, 5.64, 0.94], [9.02, 11.24, 14.06], [11.31, 9.93, 11.13], [2.43, 2.88, 6.46], [13.89, 0.95, 9.48], [5.58, 6.03, 11.94], [2.76, 2.36, 2.71], [5.68, 12.79, 0.48], [9.5, 8.77, 5.6], [9.37, 4.24, 2.34], [8.42, 8.32, 11.91], [4.99, 5.59, 7.63], [1.67, 6.98, 12.45], [0.51, 3.7, 13.94], [10.81, 6.54, 9.55]], "Si": [[12.35, 7.61, 3.44], [4.2, 11.05, 0.61], [7.61, 6.49, 12.98], [13.0, 13.15, 12.32], [8.91, 6.52, 2.57], [10.21, 1.15, 12.18], [13.09, 6.62, 9.78], [13.34, 12.36, 0.43], [0.67, 5.26, 3.13], [7.06, 11.07, 1.18], [10.61, 7.78, 11.48], [11.44, 13.19, 7.44], [3.9, 12.49, 9.7], [9.83, 13.24, 4.67], [1.97, 12.15, 12.63], [9.53, 13.16, 1.14], [9.06, 1.6, 7.13], [9.66, 9.89, 3.56], [8.16, 7.09, 4.77], [3.48, 10.59, 7.42], [5.24, 7.73, 6.72], [13.11, 11.14, 5.22], [13.39, 9.88, 12.15], [3.35, 3.72, 4.54], [13.74, 1.2, 11.73], [11.21, 0.96, 4.64], [11.26, 11.61, 3.87], [6.48, 4.32, 6.39], [2.03, 4.2, 1.59], [13.67, 7.62, 11.79], [1.36, 4.96, 6.48], [11.67, 0.29, 9.41], [4.67, 4.43, 13.33], [11.7, 12.99, 1.99], [1.37, 4.81, 11.9], [7.84, 4.38, 0.64]]}}, "density": {"method": "The volume that VASP's r²SCAN+rVV10 gave after the learned potential's quench.", "known_error": "It was about 4% under the measured density in 32 chalcogenide glasses and films.", "g_per_cm3": 3.53}, "thermal_conductivity": {"method": "Calculated by the harmonic theory of Allen and Feldman, in r²SCAN+rVV10 without spin, by our plane-wave PAW DFT code. That relaxed the cell's atoms again at its volume, to 0.003 eV/Å, and found its force constants by perturbation theory, at 300 eV and Γ. They were interpolated to 4×4×4 wavevectors, with the long-ranged forces of the Born charges. A mode's diffusivity sums its couplings to the others by the heat flux, and we gave that sum's delta function a Gaussian's standard deviation of 0.58 meV, which is four spacings of the lower half of the modes. The modes have Bose–Einstein statistics, and the structure is frozen at every temperature. Anharmonicity, the long free paths of sound waves, any electrons' heat and a film's interfaces are left out.", "known_error": "It usually reads low, and it failed its check on changes. For about 35 chalcogenide glasses and films at room temperature, it gave a median of about 0.75 of the measured value, and 0.6 to 1.15 for eight in ten. Most bulk selenides read about 0.7, as did Ge₂Sb₂Te₅, the best-measured film, while one laboratory's films and two Te-rich glasses mostly read high. It followed the changes among bulk Ge–Ga–Se glasses, but among like tellurides it did worse than assuming none. Other temperatures are unchecked, and many such glasses soften or crystallise below 600 K.", "at_300_k_w_per_m_k": 0.177, "along_x_y_and_z_at_300_k_w_per_m_k": [0.203, 0.155, 0.173], "by_temperature_w_per_m_k": {"100 K": 0.144, "150 K": 0.16, "200 K": 0.168, "250 K": 0.174, "300 K": 0.177, "400 K": 0.181, "500 K": 0.183, "600 K": 0.184}}, "dielectric_response": {"method": "Perturbation theory in r²SCAN+rVV10 by our DFT code, on one shifted k-point, with the ions' part from the harmonic modes at Γ. One soft mode can dominate that part in a cell.", "known_error": "These weren't checked against measurements, and defect levels in a quenched cell's gap can inflate them. In 99 chalcogenide cells the electronic constant was a median 6% above that of a method in VASP, and the static one 9%. In this cell, the program warned that the k-points may be too few for this response.", "electronic_dielectric_constant": 7.21, "static_dielectric_constant": 9.12, "mean_born_charges_e": {"As": -0.32, "Se": -1.39, "Si": 1.64}}, "run_times": ["r²SCAN+rVV10 relaxation, perturbation theory with a field and Allen–Feldman sums in our DFT code (100 atoms): 749 s on 16 vCPUs (AMD EPYC)."]}